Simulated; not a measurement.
{"series": "Core levels of the products of the adsorption of ZnMe2 on Ru(0001)", "what_changes": "how the surface is ended", "about": "These values are gathered from the members' own records, and the series may have further members that aren't given here. A pair of members is compared in the methods that have both. The methods disagree on it if two put it in opposite orders, each by more than any stated margin, and it's otherwise too close to tell if one is within that margin. Signs are counted likewise. A percentage is null where the mean size is within the margin. Agreement between methods doesn't show that they're right.", "quantities": [{"quantity": "Zn 2p3/2 binding energy from the Fermi level, in eV", "methods_and_checks": ["Plane-wave PAW DFT in VASP 6.6.1, as the difference of total energies with and without a core hole, corrected on a surface for the hole's periodic images. Each functional takes the same structure, which r²SCAN+rVV10 in our DFT code relaxed, mostly from a learned potential's proposal. Each element's binding energies are tied to one measured line, so the functionals' agreement on their size shows little, and it's their changes between members that test them. The runs have a frozen core, and on our test molecules r²SCAN's 2p shifts of Al, Si, P and S were on average 6 to 7% larger than all-electron PySCF's, by up to 0.6 eV, and some metals' were off by as large a share or more. A small shift whose initial- and final-state parts nearly cancel can be off by a larger one. A member with unlike atoms of an element gives the sort that its note names. Unless the quantity names an element, that atom can be of another element from one member to the next, as the one that binds comes first. Outside metals each face has its own zero, its vacuum level, so a change of binding energy between faces includes that of their potentials, and spectra wouldn't show it as it stands. Members can differ in their site and coverage, and their own records have the known errors."], "members": [{"member": "bare Ru(0001)", "note": "2p3/2 of Zn in CH3Zn, bonded to C, and to 3 Ru of the surface; its sort is unchecked against measurements", "r²SCAN": 1020.85, "RPBE": 1020.89, "PBEsol": 1020.86}, {"member": "Ru(0001), with a quarter layer of O in hcp hollows (2×2)", "note": "2p3/2 of Zn in CH3Zn, bonded to C, and to 3 Ru of the surface; its sort is unchecked against measurements", "r²SCAN": 1021.08, "RPBE": 1021.09, "PBEsol": 1021.05}], "agreement": {"margin": 0.1, "all methods": {"on_each_member's_sign": {"agree": 2, "disagree": 0}, "on_each_pair's_order": {"agree": 1, "disagree": 0}}, "RPBE against r²SCAN": {"on_each_member's_sign": {"agree": 2, "disagree": 0}, "on_each_pair's_order": {"agree": 1, "disagree": 0}, "mean_difference": 0.025, "mean_absolute_difference_as_percent_of_the_mean_size": 0.0, "mean_absolute_difference_in_changes_between_members_as_percent_of_their_mean_size": 13.0}, "PBEsol against r²SCAN": {"on_each_member's_sign": {"agree": 2, "disagree": 0}, "on_each_pair's_order": {"agree": 1, "disagree": 0}, "mean_difference": -0.01, "mean_absolute_difference_as_percent_of_the_mean_size": 0.0, "mean_absolute_difference_in_changes_between_members_as_percent_of_their_mean_size": 17.4}}}, {"quantity": "shift from free ZnMe2's Zn bonded to 2 C, in eV", "methods_and_checks": ["Plane-wave PAW DFT in VASP 6.6.1, as the difference of total energies with and without a core hole, corrected on a surface for the hole's periodic images. Each functional takes the same structure, which r²SCAN+rVV10 in our DFT code relaxed, mostly from a learned potential's proposal. Each element's binding energies are tied to one measured line, so the functionals' agreement on their size shows little, and it's their changes between members that test them. The runs have a frozen core, and on our test molecules r²SCAN's 2p shifts of Al, Si, P and S were on average 6 to 7% larger than all-electron PySCF's, by up to 0.6 eV, and some metals' were off by as large a share or more. A small shift whose initial- and final-state parts nearly cancel can be off by a larger one. A member with unlike atoms of an element gives the sort that its note names. Unless the quantity names an element, that atom can be of another element from one member to the next, as the one that binds comes first. Outside metals each face has its own zero, its vacuum level, so a change of binding energy between faces includes that of their potentials, and spectra wouldn't show it as it stands. Members can differ in their site and coverage, and their own records have the known errors."], "members": [{"member": "bare Ru(0001)", "note": "2p3/2 of Zn in CH3Zn, bonded to C, and to 3 Ru of the surface; counted from free ZnMe2's Zn bonded to 2 C; its sort is unchecked against measurements", "r²SCAN": -2.79, "RPBE": -2.81, "PBEsol": -2.62}, {"member": "Ru(0001), with a quarter layer of O in hcp hollows (2×2)", "note": "2p3/2 of Zn in CH3Zn, bonded to C, and to 3 Ru of the surface; counted from free ZnMe2's Zn bonded to 2 C; its sort is unchecked against measurements", "r²SCAN": -2.4, "RPBE": -2.45, "PBEsol": -2.3}], "agreement": {"margin": 0.1, "all methods": {"on_each_member's_sign": {"agree": 2, "disagree": 0}, "on_each_pair's_order": {"agree": 1, "disagree": 0}}, "RPBE against r²SCAN": {"on_each_member's_sign": {"agree": 2, "disagree": 0}, "on_each_pair's_order": {"agree": 1, "disagree": 0}, "mean_difference": -0.035, "mean_absolute_difference_as_percent_of_the_mean_size": 1.3, "mean_absolute_difference_in_changes_between_members_as_percent_of_their_mean_size": 7.7}, "PBEsol against r²SCAN": {"on_each_member's_sign": {"agree": 2, "disagree": 0}, "on_each_pair's_order": {"agree": 1, "disagree": 0}, "mean_difference": 0.135, "mean_absolute_difference_as_percent_of_the_mean_size": 5.2, "mean_absolute_difference_in_changes_between_members_as_percent_of_their_mean_size": 17.9}}}, {"quantity": "C 1s binding energy from the Fermi level, in eV", "methods_and_checks": ["Plane-wave PAW DFT in VASP 6.6.1, as the difference of total energies with and without a core hole, corrected on a surface for the hole's periodic images. Each functional takes the same structure, which r²SCAN+rVV10 in our DFT code relaxed, mostly from a learned potential's proposal. Each element's binding energies are tied to one measured line, so the functionals' agreement on their size shows little, and it's their changes between members that test them. The runs have a frozen core, and on our test molecules r²SCAN's 2p shifts of Al, Si, P and S were on average 6 to 7% larger than all-electron PySCF's, by up to 0.6 eV, and some metals' were off by as large a share or more. A small shift whose initial- and final-state parts nearly cancel can be off by a larger one. A member with unlike atoms of an element gives the sort that its note names. Unless the quantity names an element, that atom can be of another element from one member to the next, as the one that binds comes first. Outside metals each face has its own zero, its vacuum level, so a change of binding energy between faces includes that of their potentials, and spectra wouldn't show it as it stands. Members can differ in their site and coverage, and their own records have the known errors."], "members": [{"member": "bare Ru(0001)", "note": "1s of C in CH3, bonded to 3 H, and to 3 Ru of the surface; its sort is unchecked against measurements", "r²SCAN": 284.08, "RPBE": 284.17, "PBEsol": 284.21}, {"member": "Ru(0001), with a quarter layer of O in hcp hollows (2×2)", "note": "1s of C in CH3, bonded to 3 H, and to Ru of the surface; its sort is unchecked against measurements", "r²SCAN": 282.32, "RPBE": 282.44, "PBEsol": 282.47}], "agreement": {"margin": 0.1, "all methods": {"on_each_member's_sign": {"agree": 2, "disagree": 0}, "on_each_pair's_order": {"agree": 1, "disagree": 0}}, "RPBE against r²SCAN": {"on_each_member's_sign": {"agree": 2, "disagree": 0}, "on_each_pair's_order": {"agree": 1, "disagree": 0}, "mean_difference": 0.105, "mean_absolute_difference_as_percent_of_the_mean_size": 0.0, "mean_absolute_difference_in_changes_between_members_as_percent_of_their_mean_size": 1.7}, "PBEsol against r²SCAN": {"on_each_member's_sign": {"agree": 2, "disagree": 0}, "on_each_pair's_order": {"agree": 1, "disagree": 0}, "mean_difference": 0.14, "mean_absolute_difference_as_percent_of_the_mean_size": 0.0, "mean_absolute_difference_in_changes_between_members_as_percent_of_their_mean_size": 1.1}}}, {"quantity": "shift from free ZnMe2's C bonded to 3 H and Zn, in eV", "methods_and_checks": ["Plane-wave PAW DFT in VASP 6.6.1, as the difference of total energies with and without a core hole, corrected on a surface for the hole's periodic images. Each functional takes the same structure, which r²SCAN+rVV10 in our DFT code relaxed, mostly from a learned potential's proposal. Each element's binding energies are tied to one measured line, so the functionals' agreement on their size shows little, and it's their changes between members that test them. The runs have a frozen core, and on our test molecules r²SCAN's 2p shifts of Al, Si, P and S were on average 6 to 7% larger than all-electron PySCF's, by up to 0.6 eV, and some metals' were off by as large a share or more. A small shift whose initial- and final-state parts nearly cancel can be off by a larger one. A member with unlike atoms of an element gives the sort that its note names. Unless the quantity names an element, that atom can be of another element from one member to the next, as the one that binds comes first. Outside metals each face has its own zero, its vacuum level, so a change of binding energy between faces includes that of their potentials, and spectra wouldn't show it as it stands. Members can differ in their site and coverage, and their own records have the known errors."], "members": [{"member": "bare Ru(0001)", "note": "1s of C in CH3, bonded to 3 H, and to 3 Ru of the surface; counted from free ZnMe2's C bonded to 3 H and Zn; its sort is unchecked against measurements", "r²SCAN": -0.43, "RPBE": -0.52, "PBEsol": -0.3}, {"member": "Ru(0001), with a quarter layer of O in hcp hollows (2×2)", "note": "1s of C in CH3, bonded to 3 H, and to Ru of the surface; counted from free ZnMe2's C bonded to 3 H and Zn; its sort is unchecked against measurements", "r²SCAN": -2.03, "RPBE": -2.09, "PBEsol": -1.92}], "agreement": {"margin": 0.1, "all methods": {"on_each_member's_sign": {"agree": 2, "disagree": 0}, "on_each_pair's_order": {"agree": 1, "disagree": 0}}, "RPBE against r²SCAN": {"on_each_member's_sign": {"agree": 2, "disagree": 0}, "on_each_pair's_order": {"agree": 1, "disagree": 0}, "mean_difference": -0.075, "mean_absolute_difference_as_percent_of_the_mean_size": 6.1, "mean_absolute_difference_in_changes_between_members_as_percent_of_their_mean_size": 1.9}, "PBEsol against r²SCAN": {"on_each_member's_sign": {"agree": 2, "disagree": 0}, "on_each_pair's_order": {"agree": 1, "disagree": 0}, "mean_difference": 0.12, "mean_absolute_difference_as_percent_of_the_mean_size": 9.8, "mean_absolute_difference_in_changes_between_members_as_percent_of_their_mean_size": 1.3}}}, {"quantity": "shift from the substrate's own line, of a surface atom that the species has changed, in eV", "methods_and_checks": ["Plane-wave PAW DFT in VASP 6.6.1, as the difference of total energies with and without a core hole, corrected on a surface for the hole's periodic images. Each functional takes the same structure, which r²SCAN+rVV10 in our DFT code relaxed, mostly from a learned potential's proposal. Each element's binding energies are tied to one measured line, so the functionals' agreement on their size shows little, and it's their changes between members that test them. The runs have a frozen core, and on our test molecules r²SCAN's 2p shifts of Al, Si, P and S were on average 6 to 7% larger than all-electron PySCF's, by up to 0.6 eV, and some metals' were off by as large a share or more. A small shift whose initial- and final-state parts nearly cancel can be off by a larger one. A member with unlike atoms of an element gives the sort that its note names. Unless the quantity names an element, that atom can be of another element from one member to the next, as the one that binds comes first. Outside metals each face has its own zero, its vacuum level, so a change of binding energy between faces includes that of their potentials, and spectra wouldn't show it as it stands. Members can differ in their site and coverage, and their own records have the known errors."], "members": [{"member": "bare Ru(0001)", "note": "3d5/2 of surface Ru bonded to 9 Ru, and to C of the species; its sort is unchecked against measurements", "r²SCAN": -0.22, "RPBE": -0.21, "PBEsol": -0.19}, {"member": "Ru(0001), with a quarter layer of O in hcp hollows (2×2)", "note": "3d5/2 of surface Ru bonded to 9 Ru, and to C of the species; its sort is unchecked against measurements", "r²SCAN": -0.38, "RPBE": -0.36, "PBEsol": -0.35}], "agreement": {"margin": 0.1, "all methods": {"on_each_member's_sign": {"agree": 2, "disagree": 0}, "on_each_pair's_order": {"agree": 1, "disagree": 0}}, "RPBE against r²SCAN": {"on_each_member's_sign": {"agree": 2, "disagree": 0}, "on_each_pair's_order": {"agree": 1, "disagree": 0}, "mean_difference": 0.015, "mean_absolute_difference_as_percent_of_the_mean_size": 5.0, "mean_absolute_difference_in_changes_between_members_as_percent_of_their_mean_size": 6.3}, "PBEsol against r²SCAN": {"on_each_member's_sign": {"agree": 2, "disagree": 0}, "on_each_pair's_order": {"agree": 1, "disagree": 0}, "mean_difference": 0.03, "mean_absolute_difference_as_percent_of_the_mean_size": 10.0, "mean_absolute_difference_in_changes_between_members_as_percent_of_their_mean_size": 0.0}}}]}